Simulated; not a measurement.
{"material": "amorphous La₅₂Si₄₈ oxynitride with 32% N", "family": "silicate, aluminate and oxynitride glasses", "design": {"Al": 0, "Mg": 0, "Sr": 0, "La": 52, "Y": 0, "Sc": 0, "Ta": 0, "Ti": 0, "nitrogen": 32}, "nominal_atomic_percent": {"La": 20.8, "Si": 19.2, "O": 40.8, "N": 19.2}, "method": "A learned potential (a NEP fitted to r²SCAN) cooled 16 melts of about 400 atoms from 3776 K at 7 K/ps in LAMMPS. Anions were kept from pairing in the melts, and any percentage of N in the name is of the anions. The densities and neighbours are the potential's, at 300 K, over the 16 that stayed amorphous. The mean coordination counts the anions around a cation, which lie within 3.2 Å of La and 2.1 Å of Si, or 0.1 Å more for nitrogen. The neighbours are counted in the same way. The rest are means over small cells, which the potential quenched faster. r²SCAN in the DFT code relaxed the atoms without spin, in a cell whose volume the potential had set, and HSE06 was run on the result. A gap lies between a cell's highest filled and lowest empty levels at Γ, so tail and defect states count. The formation energy is from the elements' crystals and O₂ and N₂ molecules, with no correction. The quench is many orders of magnitude faster than any real melt's, and the glass has no hydrogen or pores, so a deposited film may be denser or lighter. This composition may crystallise, unmix or lose nitrogen when it is really melted.", "check_against_measurements": {"summary": "This method's density was compared with 56 measurements on bulk silicate, aluminate and oxynitride glasses, of which 23 were new after the potential's last refit. It was 4% low on average and 11% low at worst, in the only glass with Ta, and a change between two glasses was off by 3.7% (root mean square). Only one glass had Ti, and every one with nitrogen also had Mg, Sr, Sc, Y or La. The number density is the same quantity over the known mean mass, so it has the same errors. No deposited film was compared, and nor was any gap, formation energy or coordination number.", "properties": {"density": {"bar": "met", "least_change_taken_as_resolved": "8%"}, "number density": {"bar": "met", "least_change_taken_as_resolved": "8%"}}}, "density_g_per_cm3": {"mean": 4.922, "standard_error": 0.01}, "atoms_per_nm3": {"mean": 68.147, "standard_error": 0.147}, "mean_coordination": {"mean": 5.632, "standard_error": 0.01}, "formation_energy_ev_per_atom": {"mean": -2.717, "standard_error": 0.016}, "r2scan_gap_ev": {"mean": 3.149, "standard_error": 0.089}, "hse06_gap_ev": {"mean": 4.082, "standard_error": 0.08}, "each_glass_density_g_per_cm3": [4.864, 4.91, 4.977, 4.871, 4.852, 4.948, 4.911, 4.977, 4.929, 4.896, 4.957, 4.976, 4.964, 4.88, 4.916, 4.93], "neighbours": {"La": {"O": {"number": 5.187, "distance_angstrom": 2.569}, "N": {"number": 1.951, "distance_angstrom": 2.697}}, "Si": {"O": {"number": 2.041, "distance_angstrom": 1.66}, "N": {"number": 1.959, "distance_angstrom": 1.72}}}, "small_cells": {"asked": 6, "relaxed": 6, "with_hse06": 6, "whose_relaxation_ended_early": 0, "with_crystalline_order": 0}, "run_times": ["a learned potential's quench at 7 K/ps in LAMMPS, 4 melts to a run, 4 runs (400 atoms): 4,205 to 4,243 s each on 4 vCPUs (AMD EPYC).", "a learned potential's quench of 6 small cells in LAMMPS (80 atoms): 238 s on 4 vCPUs (AMD EPYC).", "r²SCAN relaxation, 6 runs (80 atoms): 36 to 83 s each on 16 vCPUs (AMD EPYC, Intel Xeon).", "r²SCAN single point, 6 runs (80 atoms): 7 to 17 s each on 16 vCPUs (AMD EPYC, Intel Xeon).", "HSE06 single point, 6 runs (80 atoms): 14 to 56 s each on 16 vCPUs (AMD EPYC, Intel Xeon)."]}